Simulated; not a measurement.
{"material": "A free film of non-polar orthorhombic (Pbcn) Hf0.5Zr0.5O2 with (111) faces, 5 layers of cations thick, at +3% biaxial strain, bare", "series": ["A free film of non-polar orthorhombic (Pbcn) Hf0.5Zr0.5O2 with (111) faces, 5 layers of cations thick, bare. What changes is the strain.", "A free film of Hf0.5Zr0.5O2 with faces that come from the fluorite cube's {111}, 5 layers of cations thick, at +3% biaxial strain, bare. What changes is the phase and its face.", "A free film of a compound in the phase non-polar orthorhombic (Pbcn) with (111) faces, 5 layers of cations thick, at +3% biaxial strain, bare. What changes is the compound."], "method": "Plane-wave PAW DFT in VASP 6.6.1, with static nuclei and a 600 eV cutoff, on a neutral periodic film of Hf10Zr10O40 with 14 Å of vacuum and a dipole correction. It was cut from the crystal's r²SCAN+rVV10 structure (indexed on a cell of 4.949, 5.694 and 5.209 Å at 90.0°, 90.0° and 90.0°), with a face of 7.401 × 7.771 Å at 116.9°. Hf and Zr fill alternate planes, which cross the film. Energies are on a 1×2 k-mesh that is shifted off Γ. Levels are on a 2×2 one with Γ, which can miss a band's edge, and so are HSE06's energies, as differences from r²SCAN+rVV10's. One-shot HSE06 is HSE06's energy and levels on r²SCAN+rVV10's orbitals, without self-consistency. There is no vibrational energy, substrate or electrode. The learned potential PET-MAD, with an electrostatic term of ours, relaxed 564 arrangements of a face on 1 cut between the layers of cations, with the inside held, and then 24 whole films. It also relaxed 18 starts made from the forms that like films take at another thickness or strain, in a smaller cell or in a like compound, or from its own with Hf and Zr exchanged. With steps from PET-MAD, r²SCAN+rVV10 relaxed 3 structures, and this is the lowest that keeps the phase. The others ended -1.70 and -1.70 eV from it. No larger cell was searched, and no other phase unless this film or a like one fell into it. Every atom was free, with no symmetry. The other functionals' values are single points on that structure and on its crystal's. By our own marks, a film keeps its phase if at most a twentieth of its middle layers' bonds break, as few are new, and as vectors they lie within 0.35 Å of the crystal's on average. A bond that moves by over 1.2 Å counts as broken.", "known_errors": ["r²SCAN+rVV10's bare surface energies, as means over Wulff shapes, against 17 measured on oxides, nearly all by calorimetry on powders: 28% off on average (our mark is 25%), and 7 are too large in size; the changes between them are 79% off (mark 50%), and 37 of 49 go the right way. This missed our marks. The measurements disagree too: monoclinic ZrO2 has 3.45 J/m² by its heat of solution (Radha et al., 2009), and 1.93 by that of adsorbing water (Drazin and Castro, 2015).", "r²SCAN+rVV10's shifts of the outer atoms, against 18 from diffraction on TiO2, Al2O3, MgO and ZnO: 64% off on average (our mark is 40%), and 12 are too large in size; 16 of 18 have the right sign. This missed our marks.", "The crystals' ionisation energies in HSE06, one-shot or self-consistent, against 9 from photoemission on oxides and GaN: 7% off on average (our mark is 10%), and 3 are too large in size; the changes between them are 71% off (mark 50%), and 24 of 27 go the right way. This missed our marks.", "A search with twice the effort, from another seed, found a lower form, by over 0.02 J/m², in 0 of 40 bare films that keep their phase. The largest gain was 0.00 J/m², or 0% of their mean surface energy.", "The records give the forms so found, but a film with no such start may have missed as much.", "In PBEsol, Quantum ESPRESSO's energies for each area differ from VASP's by 1.1% on average, in 82 of our bare films.", "On average over the 306 of our bare Hf0.5Zr0.5O2 films that had both, one-shot HSE06 differs from self-consistent HSE06 by 0.2% in the energy for each area, +0.05 eV (+0.6%) in the ionisation energy and +0.13 eV (+2.4%) in the gap."], "doubts": ["Some of these results are doubtful; see the notes after them."], "thickness_at_the_crystal's_density_nm": 1.47, "r²SCAN+rVV10_phase": "Of the 42 bonds that its middle has as cut, it has broken 0, and it has made 0 new. As vectors they lie 0.07 Å from the crystal's. The coordination there is 5.8. So it keeps its phase. It is only metastable, as another film that was found lies 1.70 eV a cell (85 meV per cation) lower in r²SCAN+rVV10, at the same lattice. Of the 42 bonds that that one's middle has as cut, it has broken 0, and it has made 6 new. As vectors they lie 0.42 Å from the crystal's. The coordination there is 6.5. So it has left its phase, as it was cut. Of the compound's crystals that we calculated, each turned and strained to fit, the nearest to its middle is monoclinic (P2₁/c), with the atoms a root-mean-square 0.09 Å off, and the next is non-polar orthorhombic (Pbcn), at 0.39 Å.", "energies": {"about": "The film's energy over that of its crystal under the same strain, for the area of its two faces, so it's their mean.", "surface_energy_J_per_m2": {"r²SCAN+rVV10": 1.588, "r²SCAN": 1.378, "PBEsol": 1.28, "LDA": 1.48, "one-shot HSE06": 1.26, "spread_as_percent_of_the_main_value": 21}, "the_compound's_usual_phase": "monoclinic (P2₁/c)", "the_film's_energy_over_that_phase's_crystal_meV_per_cation": {"r²SCAN+rVV10": 702.4, "r²SCAN": 601.3, "PBEsol": 616.6, "LDA": 759.0, "one-shot HSE06": 548.3}, "its_own_crystal's_part_of_that_meV_per_cation": {"r²SCAN+rVV10": 193.9, "r²SCAN": 160.0, "PBEsol": 206.6, "LDA": 285.0, "one-shot HSE06": 144.7}}, "r²SCAN+rVV10_stress": {"about": "The film's stress beyond its crystal's, as the mean of its two faces. It's positive where a face would shrink, and x is along the cell's first axis.", "surface_stress_N_per_m": {"xx": 0.95, "yy": 0.88, "xy": -0.6}, "the_crystal's_own_GPa": {"xx": 9.77, "yy": 7.96, "xy": -1.02}}, "r²SCAN+rVV10_polarisation": {"the_crystal's_bound_charge_by_formal_charges": "0.03 e on each face of the cell (1 μC/cm²), positive on the bottom"}, "levels_eV": {"the_top's_vacuum_over_the_bottom's": {"r²SCAN+rVV10": 0.09, "r²SCAN": 0.09, "PBEsol": 0.08, "LDA": 0.08}, "about_the_edges": "Against the vacuum beside each face. The film's own edges are its last filled and first empty levels, wherever in the film they lie. The crystal's edges are those of the bulk, placed by the mean potential at the middle layers' cations, so they leave out surface states and confinement.", "the_film's_own_edges": {"r²SCAN+rVV10": {"top": {"ionisation_energy": 6.87, "electron_affinity": 2.74}, "bottom": {"ionisation_energy": 6.78, "electron_affinity": 2.65}, "gap": 4.13}, "one-shot HSE06": {"top": {"ionisation_energy": 7.62, "electron_affinity": 2.28}, "bottom": {"ionisation_energy": 7.53, "electron_affinity": 2.19}, "gap": 5.34}}, "the_crystal's_edges": {"r²SCAN+rVV10": {"top": {"ionisation_energy": 7.51, "electron_affinity": 2.67}, "bottom": {"ionisation_energy": 7.42, "electron_affinity": 2.57}, "gap": 4.84}, "one-shot HSE06": {"top": {"ionisation_energy": 8.25, "electron_affinity": 2.21}, "bottom": {"ionisation_energy": 8.16, "electron_affinity": 2.12}, "gap": 6.04}}}, "r²SCAN+rVV10_structure": {"about": "Coordinations are Hoppe's effective ones, with their weighted bond lengths. An anion's charge is Bader's, with its hydrogens'. A face's anions are those down to 1.2 Å under its outer layer of cations.", "space_group_within_0.05_A": "P1", "its_cut_leaves_two_like_faces": true, "the_crystal": {"coordination": 5.8, "bond_A": 2.105, "bader_charge_e": 2.68, "anions": ["8 O on 3 cations at 2.12 Å, -1.34 e"]}, "layers_of_cations_from_the_top": {"coordination": [4.7, 5.8, 5.8, 5.8, 4.7], "bond_A": [2.056, 2.103, 2.104, 2.104, 2.06], "bader_charge_e": [2.62, 2.68, 2.68, 2.68, 2.62]}, "spacings_between_them_A": [2.968, 2.971, 2.966, 2.969], "their_changes_from_the_crystal's_percent": [0.6, 0.7, 0.6, 0.7], "each_face's_anions_and_any_foreign_ones_inside": {"top": ["3 O on 2 cations at 1.98 Å, -1.25 e", "4 O on 3 cations at 2.17 Å, -1.36 e"], "bottom": ["3 O on 2 cations at 1.98 Å, -1.26 e", "4 O on 3 cations at 2.16 Å, -1.36 e"]}, "cell_A": [[7.401, 0.0, 0.0], [-3.511, 6.932, 0.0], [0.0, 0.0, 28.2]], "fractional_positions": {"O": "0.7967 0.7831 0.7515; 0.4400 0.8197 0.7396; 0.2482 0.0999 0.7366; 0.8389 0.1769 0.7190; 0.6523 0.4051 0.7140; 0.2246 0.4661 0.6870; 0.0509 0.7558 0.6785; 0.6916 0.8053 0.6639; 0.4613 0.0584 0.6481; 0.0919 0.0911 0.6384; 0.8981 0.3847 0.6297; 0.4961 0.4484 0.6096; 0.3134 0.6880 0.6006; 0.8921 0.7505 0.5796; 0.7126 0.0446 0.5717; 0.3409 0.0781 0.5616; 0.1181 0.3400 0.5439; 0.7486 0.3727 0.5313; 0.5664 0.6660 0.5239; 0.1550 0.7307 0.5044; 0.9751 0.9691 0.4951; 0.5558 0.0331 0.4755; 0.3743 0.3235 0.4683; 0.0082 0.3624 0.4549; 0.7835 0.6233 0.4373; 0.4098 0.6509 0.4281; 0.2307 0.9498 0.4196; 0.8183 0.0133 0.3991; 0.6360 0.2522 0.3896; 0.2219 0.3154 0.3684; 0.0304 0.6066 0.3614; 0.6631 0.6452 0.3514; 0.4351 0.8973 0.3356; 0.0708 0.9418 0.3213; 0.8966 0.2360 0.3117; 0.4781 0.2965 0.2874; 0.2930 0.5234 0.2787; 0.8712 0.6035 0.2619; 0.6830 0.8818 0.2610; 0.3271 0.9225 0.2485", "Zr": "0.4985 0.0834 0.7184; 0.5414 0.6340 0.7173; 0.1889 0.3653 0.6162; 0.1695 0.8627 0.6136; 0.8414 0.6490 0.5085; 0.8442 0.1509 0.5054; 0.5069 0.9260 0.4050; 0.5071 0.4337 0.4037; 0.1789 0.2272 0.3012; 0.1462 0.7074 0.2893", "Hf": "0.9736 0.9916 0.7083; 0.9438 0.4665 0.6964; 0.6154 0.2579 0.5952; 0.6199 0.7684 0.5944; 0.2805 0.5443 0.4935; 0.2821 0.0446 0.4907; 0.9552 0.8305 0.3858; 0.9398 0.3316 0.3829; 0.5855 0.0678 0.2837; 0.6201 0.6173 0.2820"}}, "notes_on_the_results": {"doubts": ["Any faces with which it leaves its phase are passed over, so its faces needn't be those that it has at other thicknesses.", "No barrier towards the lower film was calculated, so this one may only rest on a shoulder on the way there."]}, "run_times": ["a crystal's r²SCAN+rVV10 relaxation in VASP, with steps from PET-MAD, 5 runs (12 to 24 atoms): 246 to 776 s each on 16 vCPUs (AMD EPYC, Intel Xeon).", "a crystal's r²SCAN+rVV10 relaxation in VASP, with steps from PET-MAD (12 atoms): 1,008 s on 8 vCPUs (Intel Xeon).", "a search of the faces with the learned potential PET-MAD, 2 runs (60 atoms): 244 to 611 s each on 16 vCPUs (Intel Xeon).", "a film's r²SCAN+rVV10 relaxation in VASP, with steps from PET-MAD, 4 runs (60 atoms): 581 to 2,119 s each on 16 vCPUs (AMD EPYC).", "relaxations with the learned potential PET-MAD, 2 runs (60 atoms): 68 to 114 s each on 8 vCPUs (Intel Xeon).", "a film's single points in VASP, in r²SCAN+rVV10, r²SCAN, PBEsol and the LDA, with Bader's charges by critic2 (60 atoms): 1,160 s on 16 vCPUs (Intel Xeon).", "a film's one-shot HSE06 single point in VASP, after one in r²SCAN+rVV10 (60 atoms): 828 s on 32 vCPUs (Intel Xeon).", "a crystal's single points in VASP, in r²SCAN+rVV10, r²SCAN, PBEsol and the LDA, with Bader's charges by critic2, 2 runs (12 atoms): 222 to 237 s each on 8 vCPUs (AMD EPYC).", "a crystal's one-shot HSE06 single point in VASP, after one in r²SCAN+rVV10, 4 runs (12 atoms): 189 to 350 s each on 8 vCPUs (AMD EPYC).", "a crystal's single points in VASP, in r²SCAN+rVV10, r²SCAN, PBEsol and the LDA, with Bader's charges by critic2, 2 runs (12 atoms): 199 to 322 s each on 16 vCPUs (AMD EPYC, Intel Xeon)."]}